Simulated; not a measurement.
{"formula": "DyRh2Si2", "space_group": "I4/mmm", "property": "pair of antisites", "of": {"defect": "Rh and Si on each other's sites", "charge": 0}, "method": {"name": "r²SCAN supercell, relaxed in a fixed cell", "program": "our DFT code", "known_error": "It wasn't checked against measurement; in our tests larger cells changed it by up to 0.52 eV, and may change it by more where the two atoms aren't neighbours or leave their sites."}, "notes": ["Two nearby atoms of unlike elements, from among Dy, Rh and Si, were exchanged in a supercell of 60 atoms that repeats every 9.9 Å, and all atoms were relaxed in the fixed cell.", "The remaining notes are on the crystal's structure and ground state.", "Dy is calculated as trivalent, with its 4f electrons held in the core, so their moment and levels are left out. Its PAW file is pslibrary's, regenerated with an added f projector that was set by agreement with VASP."], "structure": {"cell": {"a": 4.034, "c": 9.937}, "sites": [["Dy", "2a", 0, 0, 0], ["Rh", "4d", 0, 0.5, 0.25], ["Si", "4e", 0, 0, 0.3778]], "relaxed_in": "r²SCAN", "starting_structure": "a calculated one from the Materials Project"}, "values": {"energy_to_exchange_two_nearby_atoms_eV": 3.19}, "ground_state": {"method": "r²SCAN", "program": "our DFT code", "energy_above_hull_meV_per_atom": 0, "magnetic_order_without_4f_moments": "none"}, "notes_on_the_results": {"notes": ["The cheapest pair is Rh–Si (2.38 Å), whose exchange takes 3.19 eV.", "The mean distance to the atoms that were nearest to each site goes from 2.38 to 2.45 Å with Si on Rh's site (3 Si and 1 Rh, which end at 2.38 to 2.53 Å) and from 2.39 to 2.52 Å with Rh on Si's site (2 Si and 3 Rh, which end at 2.23 to 2.68 Å).", "A learned potential (PET-OMat) gave DFT its first guesses, and found no other low minimum by pushing the atoms around this pair, leaving aside any in which it goes back. Also relaxed: Dy–Rh (5.15 Å) from its first guess, 2.89 eV higher; Dy–Rh (3.20 Å), 2.92 eV higher; Dy–Rh (5.15 Å) from a pushed guess, 3.29 eV higher. Part of that comparison is only on the relaxation's coarser k-points. A further pair was relaxed only with that potential, which puts Dy–Si (3.10 Å) higher, though it can misrank them."]}, "run_times": {"this_property": ["The learned potential PET-OMat, relaxations of a supercell with an antisite pair, 2 runs (60 atoms): 30 s (3 defect positions) and 63 s (1 defect position) on 16 vCPUs (Intel Xeon).", "Our DFT code, r²SCAN relaxation in a fixed cell, 6 runs (60 atoms, 16 k-points): from 61 s (4 steps) to 2.4 min (9 steps) on 16 vCPUs (Intel Xeon), summing to 8.8 min.", "Our DFT code, r²SCAN single point, 10 runs (60 atoms): from 1.8 min (16 k-points, spin-polarised) to 9.4 min (144 k-points) on 16 vCPUs (Intel Xeon), summing to 34 min.", "Our DFT code, r²SCAN single point, 2 runs (5 atoms): 8 s (192 k-points) and 17 s (1,728 k-points) on 4 vCPUs (Intel Xeon).", "Together these used 12 vCPU-hours.", "Its runs, timed or not, include those on the perfect crystal."]}}